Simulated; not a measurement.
{"series": "Al(C2H5)3Br* → Al(C2H5)3* + Br*, on the clean faces of conductors", "what_changes": "the face", "about": "These values are gathered from the members' own records, and the series may have further members that aren't given here. A pair of members is compared in the methods that have both. The methods disagree on it if two put it in opposite orders, each by more than any stated margin, and it's otherwise too close to tell if one is within that margin. Signs are counted likewise. A percentage is null where the mean size is within the margin. Agreement between methods doesn't show that they're right.", "quantities": [{"quantity": "the reaction's energy, in eV", "methods_and_checks": ["Plane-wave PAW DFT. rev-vdW-DF2 made the structures and vibrations, from starts that learned potentials proposed, and r²SCAN+rVV10, optB88-vdW and RPBE are single points on those structures. optB88-vdW is close kin to rev-vdW-DF2, so their agreement shows little, and RPBE has no dispersion, so it binds large fragments too weakly. A star marks what is adsorbed. Each fragment is alone in its cell on a clean face, where a film that grows is crowded and rough. Energies are electronic, with no zero-point energy unless they say so. Against 9 binding energies of H, O and small molecules on Ru, Rh and Ir, derived from measurements, the mean absolute error was 0.33 eV (29% of the mean size) in rev-vdW-DF2, 0.49 (43%) in r²SCAN+rVV10, 0.33 (29%) in optB88-vdW and 0.29 (25%) in RPBE. In rev-vdW-DF2, all of them were too strong. RPBE's error is mostly that of NH₃ and two alkanes, which it binds too weakly or not at all. In rev-vdW-DF2, 7 differences between them of over 0.2 eV (0.61 on average) were 25% off, and 100% had the right sign. So rev-vdW-DF2 missed our pass mark (0.2 eV and 25%, with differences under 50% off and 85% right in sign). Trends between faces are barely tested. No measured case had a halogen, a precursor or a large ligand, or was on Mo or a compound. In all 26 whole reactions that were checked against tabulated enthalpies (of metal halides, carbonyls and RuO₄), all four methods put the way from the gaseous precursor to the film too far uphill, by a mean 1.6 to 1.9 eV a molecule (47% to 57% of the mean size). Their spread doesn't show this error, and how it's shared among the steps is unknown."], "members": [{"member": "Al₃Sc(111)", "rev-vdW-DF2": -0.46, "r²SCAN+rVV10": -0.49, "optB88-vdW": -0.38, "RPBE": -0.2}, {"member": "Al₃Ta(110)", "rev-vdW-DF2": -0.38, "r²SCAN+rVV10": -0.5, "optB88-vdW": -0.21, "RPBE": 0.01}, {"member": "D0₂₃-ZrAl₃(110)", "rev-vdW-DF2": -0.59, "r²SCAN+rVV10": -0.69, "optB88-vdW": -0.42, "RPBE": -0.17}, {"member": "γ-TiAl(110)", "rev-vdW-DF2": -0.11, "r²SCAN+rVV10": -0.22, "optB88-vdW": 0.04, "RPBE": 0.24}], "agreement": {"margin": 0.05, "all methods but RPBE": {"on_each_member's_sign": {"agree": 3, "disagree": 0, "too_close_to_tell": 1}, "on_each_pair's_order": {"agree": 4, "disagree": 0, "too_close_to_tell": 2}}, "all methods": {"on_each_member's_sign": {"agree": 2, "disagree": 1, "too_close_to_tell": 1}, "on_each_pair's_order": {"agree": 4, "disagree": 0, "too_close_to_tell": 2}}, "r²SCAN+rVV10 against rev-vdW-DF2": {"on_each_member's_sign": {"agree": 4, "disagree": 0}, "on_each_pair's_order": {"agree": 5, "disagree": 0, "too_close_to_tell": 1}, "mean_difference": -0.09, "mean_absolute_difference_as_percent_of_the_mean_size": 23.4, "mean_absolute_difference_in_changes_between_members_as_percent_of_their_mean_size": 18.4}, "optB88-vdW against rev-vdW-DF2": {"on_each_member's_sign": {"agree": 3, "disagree": 0, "too_close_to_tell": 1}, "on_each_pair's_order": {"agree": 5, "disagree": 0, "too_close_to_tell": 1}, "mean_difference": 0.143, "mean_absolute_difference_as_percent_of_the_mean_size": 37.0, "mean_absolute_difference_in_changes_between_members_as_percent_of_their_mean_size": 19.1}, "RPBE against rev-vdW-DF2": {"on_each_member's_sign": {"agree": 2, "disagree": 1, "too_close_to_tell": 1}, "on_each_pair's_order": {"agree": 5, "disagree": 0, "too_close_to_tell": 1}, "mean_difference": 0.355, "mean_absolute_difference_as_percent_of_the_mean_size": 92.2, "mean_absolute_difference_in_changes_between_members_as_percent_of_their_mean_size": 34.2}}}, {"quantity": "the barrier, as the rise from the reactants to the highest of them, the top and the products, in eV", "methods_and_checks": ["Plane-wave PAW DFT. rev-vdW-DF2 made the structures and vibrations, from starts that learned potentials proposed, and r²SCAN+rVV10, optB88-vdW and RPBE are single points on those structures. optB88-vdW is close kin to rev-vdW-DF2, so their agreement shows little, and RPBE has no dispersion, so it binds large fragments too weakly. A star marks what is adsorbed. Each fragment is alone in its cell on a clean face, where a film that grows is crowded and rough. Energies are electronic, with no zero-point energy unless they say so. Against 15 barriers of small molecules on Ru, Rh, Ir and NiAl, derived from measurements (three are those of functionals that match molecular beams, one of them RPBE), the mean absolute error was 0.41 eV (46% of the mean size) in rev-vdW-DF2, 0.50 (55%) in r²SCAN+rVV10, 0.35 (39%) in optB88-vdW and 0.16 (18%) in RPBE. On average rev-vdW-DF2 put the 7 from the gas 0.56 eV (77%) too low, the 5 splittings on the surface 0.29 eV (31%) too low and the 3 recombinations 0.28 eV (22%) too high. In rev-vdW-DF2, 29 differences between them of over 0.2 eV (0.87 on average) were 58% off, and 86% had the right sign. So rev-vdW-DF2 missed our pass mark (0.2 eV and 25%, with differences under 50% off and 85% right in sign). RPBE met it. Trends between faces are barely tested. No measured case had a halogen, a precursor or a large ligand, or was on Mo or a silicide. In all 26 whole reactions that were checked against tabulated enthalpies (of metal halides, carbonyls and RuO₄), all four methods put the way from the gaseous precursor to the film too far uphill, by a mean 1.6 to 1.9 eV a molecule (47% to 57% of the mean size). Their spread doesn't show this error, and how it's shared among the steps is unknown."], "members": [{"member": "Al₃Sc(111)", "note": "In DFT a rough band between a minimum of the reactants and one of the products showed no saddle above both, so the top is the highest minimum on it.", "rev-vdW-DF2": 0.02, "r²SCAN+rVV10": 0.03, "optB88-vdW": 0.03, "RPBE": 0.05}, {"member": "Al₃Ta(110)", "rev-vdW-DF2": 0.39, "r²SCAN+rVV10": 0.46, "optB88-vdW": 0.39, "RPBE": 0.38}, {"member": "Al₃Ti(110)", "rev-vdW-DF2": 0.35, "r²SCAN+rVV10": 0.42, "optB88-vdW": 0.34, "RPBE": 0.33}, {"member": "D0₂₃-ZrAl₃(110)", "r²SCAN+rVV10": 0.51, "optB88-vdW": 0.41, "RPBE": 0.4}, {"member": "γ-TiAl(110)", "r²SCAN+rVV10": 0.52}]}]}